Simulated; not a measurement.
{"material": "ScGa on ZnSe(001)", "family": "metallic compounds on III–V and II–VI semiconductors", "design": {"semiconductor": "ZnSe", "face": "(001)", "contact": "ScGa"}, "name": "ScGa on ZnSe(001)", "semiconductor": "ZnSe", "semiconductor_face": "(001)", "contact": "ScGa", "contact_structure": "relaxed from COD 2310243", "contact_space_group": "Cmcm", "spin": "none, so any magnetic order is left out", "terminating_element": null, "segregated_element": null, "method": "Periodic cells of alternating semiconductor and contact, each with two interfaces and its own orientation of the contact, which takes the strain. The learned potential PET-MAD chose each cell's endings and arrangement. Our DFT code then relaxed all but the semiconductor's middle in r²SCAN (PAW, 480 eV). A barrier joins r²SCAN's Fermi level to the bulk's HSE06 band edges through the electrostatic potential in that middle, with spin–orbit coupling in the valence edge. It and the interface energy are means of the cell's two interfaces. The interface energy is against the bulk semiconductor and the strained contact, whose strain energy is the learned potential's, at the chemical potentials given, which are in the middle of any range that is left free, and against the pure element for any added atoms. That with no reservoir has each cell at the potentials that favour it least, of those that the two crystals allow. A relaxation has settled once its forces are under 0.12 eV/Å and the next step promises under 0.03 eV, or once they are under 0.35 eV/Å and two steps have gained under 0.03 eV.", "check_against_measurements": {"summary": "This method failed its comparison with measurements on such contacts. Against 47 published barriers of cleanly laid contacts on III–V crystals, nearly all pure metals and two on an antimony-covered face, it was 0.30 eV off (root mean square), and 0.19 eV too low on average. The difference between two contacts on one crystal was 0.22 eV off, which is worse than the 0.17 eV of predicting none, though the difference between two semiconductors under one metal did beat that. These compounds, the ordered alloys and interface energies are unchecked. So these values are this method's, and aren't known to be a real contact's.", "properties": {}}, "notes": ["every interface is clean and at 0 K; the search lets the outer 3 to 4 Å of each crystal mix, which for a reactive metal can take up most or all of the contact, as that may be only 11 Å thick", "the search is short and can miss the lowest arrangement, and the barriers have no image lowering or band bending", "the k-mesh is shifted to leave out the zone's centre, so states at a band's very edge aren't sampled; a negative barrier means that the Fermi level lies in the band, and its size is rough", "VASP supplied the band edges' small steps from the k-mesh to the true extrema, and the spin–orbit shift", "the comparison with measurements above has no II–VI crystal; in a separate one, electron barriers on ZnS, ZnTe and CdTe were nearly 0.4 eV too low"], "caution": "Some of these results are doubtful; see the notes after them.", "electron_barrier_eV": 0.96, "hole_barrier_eV": 1.33, "hse06_band_gap_eV": 2.29, "interface_energy_J_per_m2": -1.09, "interface_energy_with_no_reservoir_J_per_m2": 0.19, "values_are": "means over the cells", "cells_without_a_result": 0, "barrier_standard_error_eV": 0.29, "barrier_standard_error_is": "from these cells' scatter", "chemical_potentials_against_the_elements_eV": {"Zn": -0.85, "Se": -0.85, "Sc": -0.7, "Ga": -0.7}, "cells": [{"contact_face": "(010)", "contact_strains_percent": [3.6, -1.0], "area_angstrom2": 64.2, "formula": "Ga16Sc23Se36Zn30", "electron_barrier_eV": 0.77, "hole_barrier_eV": 1.52, "interface_energy_J_per_m2": -1.22, "k_mesh": [4, 4, 1], "largest_force_eV_per_angstrom": 0.032, "relaxation_settled": true, "thickest_mixed_layer_angstrom": 0.0, "contact_atoms": 39, "contact_atoms_over_3.6_angstrom_from_the_semiconductors": 24, "structure_from_the_learned_potential": {"lattice_angstrom": [[8.015, 0.0, 0.0], [0.0, 8.015, 0.0], [-0.02, 0.106, 36.487]], "species": ["Ga", "Ga", "Ga", "Ga", "Sc", "Sc", "Sc", "Sc", "Sc", "Sc", "Sc", "Se", "Se", "Se", "Se", "Zn", "Zn", "Se", "Se", "Se", "Se", "Zn", "Zn", "Zn", "Zn", "Se", "Se", "Se", "Se", "Zn", "Zn", "Zn", "Zn", "Se", "Se", "Se", "Se", "Zn", "Zn", "Zn", "Zn", "Se", "Se", "Se", "Se", "Zn", "Zn", "Zn", "Zn", "Se", "Se", "Se", "Se", "Zn", "Zn", "Zn", "Zn", "Se", "Se", "Se", "Se", "Zn", "Zn", "Zn", "Zn", "Se", "Se", "Se", "Se", "Zn", "Zn", "Zn", "Zn", "Se", "Se", "Se", "Se", "Sc", "Sc", "Sc", "Sc", "Sc", "Sc", "Sc", "Sc", "Ga", "Ga", "Ga", "Ga", "Ga", "Ga", "Ga", "Ga", "Sc", "Sc", "Sc", "Sc", "Sc", "Sc", "Sc", "Sc", "Ga", "Ga", "Ga", "Ga"], "cartesian_positions_angstrom": [[6.014, 7.915, -14.413], [2.007, 3.917, -14.265], [2.007, 7.904, -14.245], [6.014, 3.876, -14.224], [4.048, 5.93, -13.786], [7.98, 5.929, -13.786], [4.003, 1.874, -13.746], [0.01, 1.874, -13.746], [2.008, 4.012, -11.355], [2.005, 7.843, -11.343], [6.012, 3.806, -11.325], [0.0, 5.879, -11.155], [4.015, 5.882, -11.154], [3.879, 1.986, -11.097], [0.134, 1.984, -11.096], [6.008, 6.189, -9.432], [1.999, 1.965, -9.168], [6.013, 3.958, -8.564], [6.011, 0.293, -8.531], [2.007, 7.76, -8.509], [2.005, 4.185, -8.501], [7.933, 7.993, -7.097], [4.093, 7.993, -7.094], [4.028, 4.009, -7.078], [7.996, 4.01, -7.075], [4.017, 6.005, -5.67], [3.995, 2.0, -5.684], [-0.009, 6.007, -5.671], [0.012, 2.0, -5.685], [6.011, 2.004, -4.25], [6.011, 6.011, -4.25], [2.004, 2.004, -4.25], [2.004, 6.011, -4.25], [6.011, 4.007, -2.834], [6.011, 8.014, -2.834], [2.004, 4.007, -2.834], [2.004, 8.014, -2.834], [0.0, 8.014, -1.417], [0.0, 4.007, -1.417], [4.007, 8.014, -1.417], [4.007, 4.007, -1.417], [0.0, 2.004, 0.0], [0.0, 6.011, 0.0], [4.007, 2.004, 0.0], [4.007, 6.011, 0.0], [2.004, 6.011, 1.417], [2.004, 2.004, 1.417], [6.011, 6.011, 1.417], [6.011, 2.004, 1.417], [2.004, 8.014, 2.834], [2.004, 4.007, 2.834], [6.011, 8.014, 2.834], [6.011, 4.007, 2.834], [4.007, 4.007, 4.25], [4.007, 8.014, 4.25], [0.0, 4.007, 4.25], [0.0, 0.0, 4.25], [4.006, 6.01, 5.698], [4.004, 2.003, 5.65], [-0.004, 6.01, 5.65], [-0.003, 2.003, 5.697], [2.042, 2.005, 7.082], [6.05, 6.013, 7.085], [1.96, 6.011, 7.08], [5.967, 2.003, 7.082], [2.002, -0.0, 8.523], [6.009, 0.002, 8.529], [2.002, 4.009, 8.525], [6.008, 4.006, 8.525], [4.007, 7.232, 9.793], [8.015, 3.224, 9.792], [4.008, 4.803, 9.788], [0.003, 0.796, 9.788], [5.998, 4.006, 12.258], [1.991, 8.013, 12.259], [1.991, 4.006, 12.258], [5.998, 8.014, 12.259], [8.002, 2.004, 12.551], [3.995, 6.011, 12.552], [3.994, 2.005, 12.722], [8.001, 6.011, 12.722], [5.999, 4.005, 14.953], [1.992, 8.012, 14.954], [1.992, 4.005, 14.952], [5.999, 8.012, 14.953], [8.002, 2.002, 15.435], [3.996, 6.005, 15.435], [3.995, 2.003, 15.463], [8.002, 6.006, 15.464], [6.009, 2.001, 17.104], [5.99, 6.008, 17.106], [1.983, 2.005, 17.101], [2.002, 6.004, 17.101], [3.992, 8.02, 17.694], [3.991, 4.0, 17.707], [8.004, 8.008, 17.694], [8.004, 4.012, 17.707], [5.995, 2.034, 19.967], [5.994, 5.976, 19.973], [1.987, 2.003, 19.976], [1.987, 6.013, 19.967], [3.965, 8.018, 20.534], [3.986, 3.999, 20.591], [8.025, 8.018, 20.535], [8.003, 4.0, 20.591]]}, "structure_relaxed_in_r2scan": {"lattice_angstrom": [[8.015, 0.0, 0.0], [0.0, 8.015, 0.0], [-0.019, 0.107, 36.496]], "species": ["Ga", "Ga", "Ga", "Ga", "Sc", "Sc", "Sc", "Sc", "Sc", "Sc", "Sc", "Se", "Se", "Se", "Se", "Zn", "Zn", "Se", "Se", "Se", "Se", "Zn", "Zn", "Zn", "Zn", "Se", "Se", "Se", "Se", "Zn", "Zn", "Zn", "Zn", "Se", "Se", "Se", "Se", "Zn", "Zn", "Zn", "Zn", "Se", "Se", "Se", "Se", "Zn", "Zn", "Zn", "Zn", "Se", "Se", "Se", "Se", "Zn", "Zn", "Zn", "Zn", "Se", "Se", "Se", "Se", "Zn", "Zn", "Zn", "Zn", "Se", "Se", "Se", "Se", "Zn", "Zn", "Zn", "Zn", "Se", "Se", "Se", "Se", "Sc", "Sc", "Sc", "Sc", "Sc", "Sc", "Sc", "Sc", "Ga", "Ga", "Ga", "Ga", "Ga", "Ga", "Ga", "Ga", "Sc", "Sc", "Sc", "Sc", "Sc", "Sc", "Sc", "Sc", "Ga", "Ga", "Ga", "Ga"], "cartesian_positions_angstrom": [[6.015, 7.919, -14.418], [2.007, 3.915, -14.243], [2.007, 7.898, -14.237], [6.014, 3.88, -14.202], [4.056, 5.936, -13.791], [7.973, 5.936, -13.791], [4.01, 1.863, -13.768], [0.004, 1.863, -13.768], [2.007, 4.012, -11.392], [2.006, 7.837, -11.352], [6.014, 3.777, -11.354], [0.001, 5.884, -11.155], [4.012, 5.885, -11.155], [3.866, 1.985, -11.122], [0.148, 1.985, -11.121], [6.011, 6.178, -9.437], [2.002, 1.97, -9.155], [6.013, 3.946, -8.554], [6.012, 0.286, -8.526], [2.006, 7.768, -8.489], [2.005, 4.194, -8.496], [7.935, 7.996, -7.098], [4.09, 7.996, -7.097], [4.029, 4.011, -7.089], [7.996, 4.012, -7.088], [4.016, 6.006, -5.66], [3.999, 2.004, -5.674], [-0.008, 6.007, -5.66], [0.008, 2.003, -5.674], [6.011, 2.004, -4.25], [6.011, 6.011, -4.25], [2.004, 2.004, -4.25], [2.004, 6.011, -4.25], [6.011, 4.007, -2.834], [6.011, 8.014, -2.834], [2.004, 4.007, -2.834], [2.004, 8.014, -2.834], [0.0, 8.014, -1.417], [0.0, 4.007, -1.417], [4.007, 8.014, -1.417], [4.007, 4.007, -1.417], [0.0, 2.004, 0.0], [0.0, 6.011, 0.0], [4.007, 2.004, 0.0], [4.007, 6.011, 0.0], [2.004, 6.011, 1.417], [2.004, 2.004, 1.417], [6.011, 6.011, 1.417], [6.011, 2.004, 1.417], [2.004, 8.014, 2.834], [2.004, 4.007, 2.834], [6.011, 8.014, 2.834], [6.011, 4.007, 2.834], [4.007, 4.007, 4.25], [4.007, 8.014, 4.25], [0.0, 4.007, 4.25], [0.0, 0.0, 4.25], [4.007, 6.011, 5.689], [4.007, 2.004, 5.645], [-0.002, 6.011, 5.645], [-0.002, 2.003, 5.689], [2.046, 2.003, 7.088], [6.053, 6.011, 7.091], [1.959, 6.011, 7.088], [5.966, 2.004, 7.091], [2.002, 0.0, 8.523], [6.009, 0.0, 8.526], [2.002, 4.007, 8.521], [6.008, 4.008, 8.526], [4.004, 7.236, 9.812], [8.014, 3.228, 9.81], [4.004, 4.79, 9.808], [-0.001, 0.782, 9.81], [5.997, 4.005, 12.244], [1.99, 8.013, 12.243], [1.99, 4.008, 12.24], [5.997, 8.016, 12.242], [8.002, 2.003, 12.57], [3.995, 6.01, 12.571], [3.995, 2.005, 12.732], [8.0, 6.008, 12.733], [5.997, 4.006, 14.942], [1.989, 8.012, 14.94], [1.99, 4.006, 14.942], [5.997, 8.012, 14.938], [7.999, 2.003, 15.431], [3.996, 6.008, 15.432], [3.993, 2.004, 15.456], [7.999, 6.007, 15.457], [6.005, 2.003, 17.11], [5.988, 6.007, 17.113], [1.98, 2.007, 17.097], [1.998, 6.005, 17.097], [3.984, 8.017, 17.681], [3.985, 4.002, 17.694], [8.009, 8.012, 17.68], [8.007, 4.01, 17.694], [6.004, 2.036, 19.958], [5.987, 5.975, 19.968], [1.98, 2.013, 19.969], [1.996, 6.002, 19.956], [3.953, 8.02, 20.531], [3.988, 4.0, 20.599], [8.037, 8.013, 20.531], [8.002, 4.006, 20.599]]}}, {"contact_face": "(010)", "contact_strains_percent": [3.6, -1.0], "area_angstrom2": 80.3, "formula": "Ga20Sc28Se47Zn38", "electron_barrier_eV": 1.52, "hole_barrier_eV": 0.77, "interface_energy_J_per_m2": -1.16, "k_mesh": [4, 4, 1], "largest_force_eV_per_angstrom": 0.049, "relaxation_settled": true, "thickest_mixed_layer_angstrom": 1.3, "contact_atoms": 48, "contact_atoms_over_3.6_angstrom_from_the_semiconductors": 28, "structure_from_the_learned_potential": {"lattice_angstrom": [[4.007, 8.015, 0.0], [-8.015, 4.007, 0.0], [3.994, 0.019, 37.11]], "species": ["Ga", "Ga", "Ga", "Ga", "Ga", "Sc", "Sc", "Sc", "Sc", "Sc", "Se", "Sc", "Sc", "Sc", "Sc", "Se", "Se", "Se", "Se", "Se", "Zn", "Zn", "Zn", "Zn", "Se", "Se", "Se", "Se", "Se", "Zn", "Zn", "Zn", "Zn", "Zn", "Se", "Se", "Se", "Se", "Se", "Zn", "Zn", "Zn", "Zn", "Zn", "Se", "Se", "Se", "Se", "Se", "Zn", "Zn", "Zn", "Zn", "Zn", "Se", "Se", "Se", "Se", "Se", "Zn", "Zn", "Zn", "Zn", "Zn", "Se", "Se", "Se", "Se", "Se", "Zn", "Zn", "Zn", "Zn", "Zn", "Se", "Se", "Se", "Se", "Se", "Zn", "Zn", "Zn", "Zn", "Zn", "Se", "Se", "Se", "Se", "Se", "Zn", "Zn", "Zn", "Zn", "Se", "Se", "Se", "Se", "Se", "Sc", "Sc", "Sc", "Sc", "Se", "Sc", "Sc", "Sc", "Sc", "Sc", "Ga", "Ga", "Ga", "Ga", "Ga", "Ga", "Ga", "Ga", "Ga", "Ga", "Sc", "Sc", "Sc", "Sc", "Sc", "Sc", "Sc", "Sc", "Sc", "Sc", "Ga", "Ga", "Ga", "Ga", "Ga"], "cartesian_positions_angstrom": [[2.014, 6.009, -15.778], [-6.844, 4.393, -15.111], [-1.152, 3.619, -15.113], [-0.374, 9.176, -15.102], [-3.616, 6.85, -15.101], [-3.998, 4.007, -14.694], [2.367, 8.634, -14.575], [1.658, 3.387, -14.576], [-0.621, 6.394, -14.547], [-3.37, 9.632, -14.545], [2.01, 6.011, -13.396], [-1.158, 3.717, -12.265], [-6.832, 4.297, -12.261], [-0.268, 9.207, -12.193], [-3.718, 6.817, -12.188], [-3.992, 4.004, -12.102], [-1.51, 1.117, -11.92], [-6.484, 6.898, -11.92], [-1.057, 6.43, -11.83], [-2.929, 9.599, -11.833], [-1.318, 9.908, -9.62], [-2.685, 6.123, -9.607], [-5.153, 6.263, -9.585], [-2.855, 1.755, -9.58], [-1.971, 3.94, -8.662], [-6.038, 4.073, -8.668], [1.986, 7.811, -8.522], [2.026, 4.21, -8.522], [-2.003, 8.018, -8.241], [0.077, 3.961, -7.152], [-0.074, 0.049, -7.151], [-4.004, 4.006, -7.166], [0.133, 7.935, -7.002], [-4.138, 8.094, -7.0], [0.004, 10.038, -5.686], [-4.012, 5.989, -5.686], [-4.003, 10.098, -5.634], [0.0, 2.004, -5.675], [-0.006, 5.931, -5.633], [2.004, 6.011, -4.25], [-2.004, 2.004, -4.25], [-2.004, 6.011, -4.25], [-2.004, 10.018, -4.25], [-6.011, 6.011, -4.25], [2.004, 8.014, -2.834], [-2.004, 4.007, -2.834], [-2.004, 8.014, -2.834], [-6.011, 4.007, -2.834], [-6.011, 8.014, -2.834], [-4.007, 8.014, -1.417], [0.0, 0.0, -1.417], [0.0, 4.007, -1.417], [0.0, 8.014, -1.417], [-4.007, 4.007, -1.417], [-4.007, 10.018, 0.0], [0.0, 2.004, 0.0], [0.0, 6.011, 0.0], [0.0, 10.018, 0.0], [-4.007, 6.011, 0.0], [-2.004, 6.011, 1.417], [-2.004, 10.018, 1.417], [-6.011, 6.011, 1.417], [2.004, 6.011, 1.417], [-2.004, 2.004, 1.417], [-2.004, 8.014, 2.834], [-6.011, 4.007, 2.834], [-6.011, 8.014, 2.834], [2.004, 8.014, 2.834], [-2.004, 4.007, 2.834], [0.0, 4.007, 4.25], [0.0, 8.014, 4.25], [-4.007, 4.007, 4.25], [-4.007, 8.014, 4.25], [0.0, 0.0, 4.25], [-0.086, 6.016, 5.632], [-0.028, 10.022, 5.688], [-4.008, 6.011, 5.674], [-3.986, 10.013, 5.687], [0.079, 1.997, 5.633], [-1.926, 2.137, 6.997], [1.92, 5.881, 6.995], [-2.007, 10.017, 7.176], [-5.963, 6.087, 7.15], [-2.053, 5.937, 7.153], [1.994, 8.016, 8.236], [-1.8, 3.988, 8.521], [1.798, 4.029, 8.517], [-5.95, 4.041, 8.667], [-2.075, 7.98, 8.678], [-3.754, 3.16, 9.584], [-4.267, 8.882, 9.584], [-4.13, 11.346, 9.613], [0.112, 8.71, 9.616], [-0.422, 0.952, 11.824], [0.415, 7.097, 11.829], [-3.113, 4.51, 11.911], [-4.906, 7.548, 11.916], [-2.006, 10.036, 12.096], [-3.2, 1.744, 12.191], [-4.822, 10.315, 12.191], [-5.718, 4.854, 12.252], [-2.3, 7.212, 12.248], [-0.006, 4.026, 13.396], [-0.363, 1.391, 14.53], [0.36, 6.656, 14.533], [-5.386, 7.654, 14.576], [-2.632, 4.398, 14.575], [-2.004, 10.033, 14.692], [-3.163, 1.618, 15.104], [3.16, 6.425, 15.105], [-5.637, 4.861, 15.094], [-2.38, 7.189, 15.094], [0.0, 4.023, 15.779], [-0.766, 8.429, 16.73], [-7.253, 3.627, 16.729], [-1.697, 2.753, 16.932], [-4.011, 6.029, 16.714], [1.691, 5.3, 16.934], [-4.45, 3.252, 17.351], [1.273, 2.328, 17.498], [-1.28, 5.718, 17.498], [-3.57, 8.805, 17.349], [2.002, 8.033, 17.424], [-0.734, 8.344, 19.609], [-7.291, 3.707, 19.608], [-1.566, 2.79, 19.754], [-4.009, 6.025, 19.693], [1.559, 5.256, 19.755], [-4.312, 3.282, 20.168], [1.236, 2.418, 20.373], [-1.24, 5.626, 20.372], [-3.706, 8.769, 20.168], [2.0, 8.03, 20.393]]}, "structure_relaxed_in_r2scan": {"lattice_angstrom": [[4.007, 8.015, 0.0], [-8.015, 4.007, 0.0], [3.997, 0.016, 37.039]], "species": ["Ga", "Ga", "Ga", "Ga", "Ga", "Sc", "Sc", "Sc", "Sc", "Sc", "Se", "Sc", "Sc", "Sc", "Sc", "Se", "Se", "Se", "Se", "Se", "Zn", "Zn", "Zn", "Zn", "Se", "Se", "Se", "Se", "Se", "Zn", "Zn", "Zn", "Zn", "Zn", "Se", "Se", "Se", "Se", "Se", "Zn", "Zn", "Zn", "Zn", "Zn", "Se", "Se", "Se", "Se", "Se", "Zn", "Zn", "Zn", "Zn", "Zn", "Se", "Se", "Se", "Se", "Se", "Zn", "Zn", "Zn", "Zn", "Zn", "Se", "Se", "Se", "Se", "Se", "Zn", "Zn", "Zn", "Zn", "Zn", "Se", "Se", "Se", "Se", "Se", "Zn", "Zn", "Zn", "Zn", "Zn", "Se", "Se", "Se", "Se", "Se", "Zn", "Zn", "Zn", "Zn", "Se", "Se", "Se", "Se", "Se", "Sc", "Sc", "Sc", "Sc", "Se", "Sc", "Sc", "Sc", "Sc", "Sc", "Ga", "Ga", "Ga", "Ga", "Ga", "Ga", "Ga", "Ga", "Ga", "Ga", "Sc", "Sc", "Sc", "Sc", "Sc", "Sc", "Sc", "Sc", "Sc", "Sc", "Ga", "Ga", "Ga", "Ga", "Ga"], "cartesian_positions_angstrom": [[2.011, 6.01, -15.762], [-6.85, 4.41, -15.044], [-1.15, 3.601, -15.046], [-0.388, 9.183, -15.062], [-3.604, 6.844, -15.062], [-4.0, 4.006, -14.668], [2.369, 8.633, -14.561], [1.653, 3.386, -14.562], [-0.616, 6.382, -14.546], [-3.375, 9.646, -14.546], [2.011, 6.011, -13.389], [-1.181, 3.718, -12.102], [-6.818, 4.295, -12.097], [-0.281, 9.182, -12.185], [-3.71, 6.843, -12.186], [-3.999, 4.006, -12.08], [-1.524, 1.112, -11.902], [-6.476, 6.902, -11.903], [-1.079, 6.447, -11.826], [-2.913, 9.578, -11.829], [-1.308, 9.894, -9.595], [-2.692, 6.135, -9.59], [-5.15, 6.282, -9.578], [-2.858, 1.733, -9.575], [-1.918, 3.93, -8.76], [-6.091, 4.085, -8.764], [1.969, 7.788, -8.522], [2.04, 4.234, -8.526], [-2.003, 8.017, -8.229], [0.1, 3.954, -7.153], [-0.096, 0.053, -7.154], [-4.005, 4.008, -7.19], [0.131, 7.926, -6.981], [-4.138, 8.104, -6.982], [0.007, 10.047, -5.706], [-4.014, 5.984, -5.706], [-3.998, 10.11, -5.636], [0.001, 2.004, -5.69], [-0.009, 5.919, -5.636], [2.004, 6.011, -4.25], [-2.004, 2.004, -4.25], [-2.004, 6.011, -4.25], [-2.004, 10.018, -4.25], [-6.011, 6.011, -4.25], [2.004, 8.014, -2.834], [-2.004, 4.007, -2.834], [-2.004, 8.014, -2.834], [-6.011, 4.007, -2.834], [-6.011, 8.014, -2.834], [-4.007, 8.014, -1.417], [0.0, 0.0, -1.417], [0.0, 4.007, -1.417], [0.0, 8.014, -1.417], [-4.007, 4.007, -1.417], [-4.007, 10.018, 0.0], [0.0, 2.004, 0.0], [0.0, 6.011, 0.0], [0.0, 10.018, 0.0], [-4.007, 6.011, 0.0], [-2.004, 6.011, 1.417], [-2.004, 10.018, 1.417], [-6.011, 6.011, 1.417], [2.004, 6.011, 1.417], [-2.004, 2.004, 1.417], [-2.004, 8.014, 2.834], [-6.011, 4.007, 2.834], [-6.011, 8.014, 2.834], [2.004, 8.014, 2.834], [-2.004, 4.007, 2.834], [0.0, 4.007, 4.25], [0.0, 8.014, 4.25], [-4.007, 4.007, 4.25], [-4.007, 8.014, 4.25], [0.0, 0.0, 4.25], [-0.093, 6.02, 5.637], [-0.029, 10.025, 5.706], [-4.008, 6.012, 5.69], [-3.982, 10.012, 5.706], [0.09, 1.996, 5.637], [-1.917, 2.135, 6.984], [1.912, 5.882, 6.985], [-2.006, 10.021, 7.19], [-5.958, 6.11, 7.154], [-2.058, 5.917, 7.156], [1.998, 8.017, 8.235], [-1.78, 3.974, 8.527], [1.777, 4.044, 8.529], [-5.937, 4.091, 8.758], [-2.084, 7.939, 8.765], [-3.742, 3.157, 9.578], [-4.28, 8.88, 9.581], [-4.134, 11.342, 9.601], [0.12, 8.71, 9.604], [-0.447, 0.934, 11.826], [0.445, 7.11, 11.831], [-3.126, 4.487, 11.918], [-4.894, 7.564, 11.921], [-2.005, 10.032, 12.093], [-3.173, 1.732, 12.194], [-4.844, 10.32, 12.196], [-5.732, 4.839, 12.122], [-2.287, 7.215, 12.118], [-0.003, 4.022, 13.405], [-0.346, 1.392, 14.542], [0.341, 6.653, 14.542], [-5.396, 7.654, 14.59], [-2.623, 4.4, 14.588], [-2.006, 10.034, 14.685], [-3.157, 1.611, 15.093], [3.153, 6.434, 15.093], [-5.623, 4.848, 15.041], [-2.397, 7.205, 15.041], [-0.002, 4.023, 15.778], [-0.767, 8.415, 16.699], [-7.252, 3.638, 16.699], [-1.708, 2.75, 16.929], [-4.01, 6.026, 16.677], [1.703, 5.297, 16.929], [-4.452, 3.254, 17.321], [1.284, 2.32, 17.48], [-1.29, 5.725, 17.479], [-3.567, 8.799, 17.321], [2.001, 8.031, 17.427], [-0.731, 8.33, 19.571], [-7.289, 3.721, 19.571], [-1.565, 2.795, 19.736], [-4.01, 6.025, 19.635], [1.559, 5.25, 19.737], [-4.297, 3.285, 20.137], [1.242, 2.412, 20.359], [-1.248, 5.632, 20.359], [-3.724, 8.767, 20.137], [2.001, 8.03, 20.358]]}}, {"contact_face": "(110)", "contact_strains_percent": [3.5, -2.3], "area_angstrom2": 64.2, "formula": "Ga18Sc24Se39Zn32", "electron_barrier_eV": 0.58, "hole_barrier_eV": 1.71, "interface_energy_J_per_m2": -0.88, "rough_electron_barriers_at_the_semiconductors_upper_and_lower_faces_from_the_field_in_its_middle_eV": [0.84, 0.32], "k_mesh": [6, 2, 1], "largest_force_eV_per_angstrom": 0.055, "relaxation_settled": true, "thickest_mixed_layer_angstrom": 0.0, "contact_atoms": 42, "contact_atoms_over_3.6_angstrom_from_the_semiconductors": 30, "structure_from_the_learned_potential": {"lattice_angstrom": [[4.007, 4.007, 0.0], [-8.015, 8.015, 0.0], [3.551, -0.415, 38.746]], "species": ["Ga", "Ga", "Ga", "Ga", "Ga", "Ga", "Sc", "Sc", "Sc", "Sc", "Sc", "Sc", "Se", "Se", "Se", "Se", "Se", "Se", "Zn", "Zn", "Zn", "Zn", "Se", "Se", "Se", "Se", "Zn", "Zn", "Zn", "Zn", "Se", "Se", "Se", "Se", "Zn", "Zn", "Zn", "Zn", "Se", "Se", "Se", "Se", "Zn", "Zn", "Zn", "Zn", "Se", "Se", "Se", "Se", "Zn", "Zn", "Zn", "Zn", "Se", "Se", "Se", "Se", "Zn", "Zn", "Zn", "Zn", "Se", "Se", "Se", "Se", "Zn", "Zn", "Zn", "Zn", "Se", "Se", "Se", "Se", "Zn", "Zn", "Zn", "Zn", "Se", "Se", "Se", "Se", "Se", "Sc", "Sc", "Sc", "Sc", "Sc", "Sc", "Ga", "Ga", "Ga", "Ga", "Ga", "Ga", "Sc", "Sc", "Sc", "Sc", "Sc", "Sc", "Ga", "Ga", "Ga", "Ga", "Ga", "Ga", "Sc", "Sc", "Sc", "Sc", "Sc", "Sc"], "cartesian_positions_angstrom": [[-5.096, 10.896, -16.229], [0.198, 5.588, -16.1], [-2.413, 8.2, -16.075], [0.535, 3.13, -15.416], [-4.88, 8.519, -15.408], [-2.232, 5.762, -15.379], [2.561, 5.162, -14.591], [-2.812, 10.576, -14.56], [-0.175, 7.824, -14.297], [-0.669, 4.465, -13.281], [-3.452, 7.403, -13.268], [1.957, 1.954, -13.187], [3.994, 3.996, -12.763], [1.356, 6.445, -12.621], [-5.342, 5.535, -12.61], [-1.937, 6.05, -11.73], [-4.417, 8.944, -11.28], [0.401, 3.059, -11.26], [-1.673, 2.101, -10.27], [-2.335, 9.894, -10.272], [-6.013, 10.011, -9.746], [-1.971, 6.027, -9.423], [-6.142, 7.853, -8.597], [2.139, 4.16, -8.592], [-2.012, 3.881, -8.475], [-1.996, 8.158, -8.451], [0.093, 4.013, -7.15], [-4.105, 8.008, -7.142], [4.01, 4.007, -7.031], [-3.998, 4.012, -7.003], [0.029, 2.033, -5.692], [-0.003, 5.982, -5.688], [-4.003, 6.042, -5.682], [-4.038, 9.991, -5.69], [-6.011, 6.011, -4.25], [2.004, 2.004, -4.25], [-2.004, 2.004, -4.25], [-2.004, 6.011, -4.25], [-6.011, 8.014, -2.834], [2.004, 4.007, -2.834], [-2.004, 4.007, -2.834], [-2.004, 8.014, -2.834], [0.0, 8.014, -1.417], [-4.007, 8.014, -1.417], [4.007, 4.007, -1.417], [0.0, 4.007, -1.417], [-4.007, 6.011, 0.0], [-4.007, 10.018, 0.0], [0.0, 2.004, 0.0], [0.0, 6.011, 0.0], [-2.004, 2.004, 1.417], [-2.004, 6.011, 1.417], [-2.004, 10.018, 1.417], [2.004, 2.004, 1.417], [-2.004, 4.007, 2.834], [-2.004, 8.014, 2.834], [-6.011, 8.014, 2.834], [2.004, 4.007, 2.834], [4.007, 4.007, 4.25], [0.0, 4.007, 4.25], [0.0, 8.014, 4.25], [-4.007, 8.014, 4.25], [0.076, 2.016, 5.678], [-0.082, 5.994, 5.674], [-4.03, 6.008, 5.676], [-3.992, 10.024, 5.676], [1.999, 6.0, 6.912], [-6.014, 6.014, 7.11], [-5.932, 9.988, 7.153], [-2.086, 6.035, 7.153], [-2.157, 3.878, 8.443], [2.145, 4.116, 8.466], [-2.129, 8.056, 8.56], [-5.883, 7.981, 8.572], [-0.011, 4.006, 9.577], [0.149, 0.292, 9.924], [-0.146, 7.741, 9.93], [-3.987, 8.033, 10.473], [-1.072, 5.68, 11.03], [0.996, 2.354, 11.118], [-3.43, 11.201, 12.206], [-4.512, 4.837, 12.229], [1.947, 6.044, 12.406], [-5.297, 9.347, 12.848], [-2.619, 6.78, 12.858], [0.03, 4.111, 12.9], [-5.878, 6.149, 14.09], [-0.51, 0.811, 14.077], [-3.23, 3.506, 14.19], [-3.823, 8.207, 14.978], [1.544, 2.874, 15.006], [-1.2, 5.537, 15.021], [-6.249, 8.456, 15.722], [-3.61, 5.803, 15.785], [-0.878, 3.12, 15.784], [-1.557, 7.83, 16.748], [-4.208, 10.505, 16.749], [1.133, 5.15, 16.758], [-4.75, 7.323, 17.842], [0.62, 1.954, 17.834], [-2.072, 4.63, 17.833], [-2.676, 9.368, 18.852], [2.656, 4.021, 18.856], [-0.009, 6.677, 18.851], [-2.451, 6.906, 19.508], [-5.136, 9.598, 19.512], [0.204, 4.23, 19.523], [-4.371, 4.928, 20.532], [-7.108, 7.671, 20.537], [-1.758, 2.282, 20.543], [-3.583, 8.456, 21.573], [1.726, 3.11, 21.646], [-0.927, 5.758, 21.636]]}, "structure_relaxed_in_r2scan": {"lattice_angstrom": [[4.007, 4.007, 0.0], [-8.015, 8.015, 0.0], [3.536, -0.432, 38.681]], "species": ["Ga", "Ga", "Ga", "Ga", "Ga", "Ga", "Sc", "Sc", "Sc", "Sc", "Sc", "Sc", "Se", "Se", "Se", "Se", "Se", "Se", "Zn", "Zn", "Zn", "Zn", "Se", "Se", "Se", "Se", "Zn", "Zn", "Zn", "Zn", "Se", "Se", "Se", "Se", "Zn", "Zn", "Zn", "Zn", "Se", "Se", "Se", "Se", "Zn", "Zn", "Zn", "Zn", "Se", "Se", "Se", "Se", "Zn", "Zn", "Zn", "Zn", "Se", "Se", "Se", "Se", "Zn", "Zn", "Zn", "Zn", "Se", "Se", "Se", "Se", "Zn", "Zn", "Zn", "Zn", "Se", "Se", "Se", "Se", "Zn", "Zn", "Zn", "Zn", "Se", "Se", "Se", "Se", "Se", "Sc", "Sc", "Sc", "Sc", "Sc", "Sc", "Ga", "Ga", "Ga", "Ga", "Ga", "Ga", "Sc", "Sc", "Sc", "Sc", "Sc", "Sc", "Ga", "Ga", "Ga", "Ga", "Ga", "Ga", "Sc", "Sc", "Sc", "Sc", "Sc", "Sc"], "cartesian_positions_angstrom": [[-5.084, 10.921, -16.236], [0.221, 5.597, -16.112], [-2.407, 8.225, -16.08], [0.56, 3.156, -15.387], [-4.849, 8.554, -15.392], [-2.2, 5.797, -15.354], [2.572, 5.199, -14.586], [-2.765, 10.605, -14.583], [-0.127, 7.872, -14.353], [-0.678, 4.508, -13.28], [-3.417, 7.397, -13.276], [1.973, 1.953, -13.156], [3.978, 3.966, -12.777], [1.306, 6.433, -12.606], [-5.339, 5.527, -12.609], [-1.991, 6.012, -11.691], [-4.414, 8.909, -11.262], [0.378, 3.049, -11.266], [-1.691, 2.105, -10.301], [-2.336, 9.867, -10.306], [-6.017, 10.006, -9.776], [-1.997, 6.012, -9.399], [-6.149, 7.851, -8.585], [2.126, 4.148, -8.584], [-2.014, 3.858, -8.449], [-2.003, 8.157, -8.435], [0.095, 4.005, -7.152], [-4.12, 8.009, -7.151], [4.003, 4.004, -7.033], [-4.004, 4.006, -6.999], [0.026, 2.029, -5.673], [-0.005, 5.977, -5.67], [-4.004, 6.041, -5.668], [-4.037, 9.987, -5.672], [-6.011, 6.011, -4.25], [2.004, 2.004, -4.25], [-2.004, 2.004, -4.25], [-2.004, 6.011, -4.25], [-6.011, 8.014, -2.834], [2.004, 4.007, -2.834], [-2.004, 4.007, -2.834], [-2.004, 8.014, -2.834], [0.0, 8.014, -1.417], [-4.007, 8.014, -1.417], [4.007, 4.007, -1.417], [0.0, 4.007, -1.417], [-4.007, 6.011, 0.0], [-4.007, 10.018, 0.0], [0.0, 2.004, 0.0], [0.0, 6.011, 0.0], [-2.004, 2.004, 1.417], [-2.004, 6.011, 1.417], [-2.004, 10.018, 1.417], [2.004, 2.004, 1.417], [-2.004, 4.007, 2.834], [-2.004, 8.014, 2.834], [-6.011, 8.014, 2.834], [2.004, 4.007, 2.834], [4.007, 4.007, 4.25], [0.0, 4.007, 4.25], [0.0, 8.014, 4.25], [-4.007, 8.014, 4.25], [0.082, 2.018, 5.661], [-0.076, 5.997, 5.659], [-4.024, 6.009, 5.659], [-3.989, 10.024, 5.659], [2.006, 6.009, 6.914], [-6.01, 6.02, 7.114], [-5.927, 9.994, 7.162], [-2.081, 6.044, 7.158], [-2.146, 3.894, 8.438], [2.156, 4.128, 8.453], [-2.125, 8.058, 8.554], [-5.874, 7.989, 8.568], [-0.001, 4.021, 9.599], [0.165, 0.297, 9.952], [-0.144, 7.754, 9.946], [-3.988, 8.027, 10.472], [-1.038, 5.702, 11.056], [1.042, 2.362, 11.088], [-3.482, 11.207, 12.225], [-4.469, 4.876, 12.218], [1.998, 6.045, 12.455], [-5.313, 9.326, 12.873], [-2.629, 6.803, 12.869], [0.026, 4.066, 12.88], [-5.9, 6.131, 14.113], [-0.56, 0.744, 14.159], [-3.253, 3.501, 14.194], [-3.832, 8.2, 14.977], [1.503, 2.839, 15.009], [-1.219, 5.517, 15.008], [-6.244, 8.443, 15.737], [-3.619, 5.793, 15.803], [-0.899, 3.114, 15.814], [-1.548, 7.816, 16.707], [-4.206, 10.497, 16.734], [1.098, 5.147, 16.728], [-4.752, 7.316, 17.849], [0.617, 1.932, 17.824], [-2.092, 4.624, 17.841], [-2.685, 9.351, 18.816], [2.633, 4.003, 18.81], [-0.032, 6.66, 18.82], [-2.44, 6.92, 19.513], [-5.125, 9.608, 19.505], [0.209, 4.229, 19.515], [-4.37, 4.929, 20.484], [-7.102, 7.671, 20.474], [-1.76, 2.284, 20.494], [-3.594, 8.462, 21.559], [1.739, 3.104, 21.633], [-0.923, 5.756, 21.614]]}}], "notes_on_the_results": {"notes": ["in cells 1, 2 and 3 the two interfaces together are rich in the semiconductor's anions, as the search could choose among a face's endings and add atoms; a real contact with fewer to draw on could have another barrier", "a negative interface energy may mean that the two crystals gain by reacting, or may come from where a free chemical potential was put in its range. The barrier is that of the arrangements found, and another search could give a different one", "the search could add or remove atoms at the chemical potentials given, as if from a reservoir, and the interface energy includes what that gained; had the two crystals been their only source, with pure elements left over, the same cells would give 0.19 J/m², or less if those elements reacted in turn", "the calculated gap is 0.2 to 0.4 eV narrower than the measured one"]}, "run_times": ["structure search with the learned potential PET-MAD, 6 runs (105 to 142 atoms): 315 to 891 s each on 16 vCPUs (AMD EPYC, Intel Xeon).", "r²SCAN relaxation in our DFT code, 3 runs (105 to 133 atoms): 108 to 172 s each on 16 vCPUs (Intel Xeon).", "r²SCAN single point in our DFT code (105 atoms): 469 s on 16 vCPUs (AMD EPYC).", "r²SCAN single point in our DFT code (133 atoms): 112 s on 60 vCPUs (Intel Xeon).", "r²SCAN single point in our DFT code (113 atoms): 140 s on 16 vCPUs (AMD EPYC)."]}